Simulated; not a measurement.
{"formula": "LiSrMgAu2", "space_group": "I-4m2", "property": "orbital make-up of the electronic states", "method": {"name": "r²SCAN, with Löwdin's projections of the states", "program": "our DFT code", "known_error": "In our tests on 61 crystals, our DFT code and VASP agreed within 0.05 eV on a centre and 1 point on a share nine times in ten, but another choice of orbitals often changes a share by 10 to 60% of itself, and typically moves a centre by 0.1 eV, or by 0.3 for an early metal's d and 0.7 for a metal's p."}, "notes": ["Our DFT code projects the states on free atoms' orbitals, made orthogonal by Löwdin's method, and our own script averages over energy, so counts and shares are approximate.", "A shell's centre is the mean energy of the middle 80% of its filled states, over all its element's atoms, and its marks are the means around their 10% and 90% points. Its count includes its share of the bonds, so a formally empty shell has one too.", "Energies are from the Fermi level, and states are counted down to −12 eV. A shell may have gaps between its marks, so its centre is a mean and needn't be a level. Weight in a distant band can pull a mark far out, and the centre too.", "Densities of states are of both spins, and are converged to about 5%, except beside narrow peaks and in dips. Those at the Fermi level are averaged over about 0.1 eV, so beside a steep edge they take in its tail.", "The empty d shell of Sr is projected on for the shares, and not for the counts.", "The d shell of Sr is wide enough to take in part of the neighbours' states, so its weight at the Fermi level can be too high.", "These states are calculated without spin–orbit coupling, which would split Au 5d."], "caution": "Some of these results are doubtful; see the notes after them.", "values": {"filled_shells": {"Au 5d": {"electrons_per_atom": 9.9, "centre_eV": -4.78, "lower_mark_eV": -5.5, "upper_mark_eV": -4.1}}, "states_at_the_fermi_level_per_eV_per_atom": 0.41, "mean_states_per_eV_per_atom_in_ranges_from_the_fermi_level": {"−1.5 to 0 eV": 0.33, "−0.3 to 0 eV": 0.43, "0 to 0.3 eV": 0.38, "0 to 1.5 eV": 0.48}, "shares_at_the_fermi_level_percent": {"Sr 4d": 27, "Au 5d": 4, "the rest": 68}, "states_at_the_fermi_level_per_eV_per_atom_of_its_element": {"Sr 4d": 0.57, "Au 5d": 0.043}}, "structure": {"cell": {"a": 4.227, "c": 12.683}, "sites": [["Li", "2a", 0, 0, 0], ["Sr", "2c", 0, 0.5, 0.25], ["Mg", "2b", 0, 0, 0.5], ["Au", "4f", 0, 0.5, 0.6379]], "relaxed_in": "r²SCAN", "starting_structure": "a calculated one from the Open Quantum Materials Database"}, "ground_state": {"method": "r²SCAN", "program": "our DFT code", "energy_above_hull_meV_per_atom": 0, "magnetic_order": "none"}, "notes_on_the_results": {"notes": ["Within 1.5 eV of the Fermi level the density of states, per eV and atom and averaged over about 0.1 eV, is highest (0.54) at +0.55 eV. Within 1.5 eV of the Fermi level it is lowest (0.23) at −1.00 eV.", "The rest of the states lies in shells that aren't named, such as most elements' outer s, or in no orbital, as between the atoms. At the Fermi level it is so large that the named shells are a poor description. Most metals' empty p shells aren't projected on, so their neighbours' counts and shares take in part of that weight."]}, "run_times": {"this_property": ["Our DFT code, r²SCAN single point with density of states, 2 runs (5 atoms, 9×9×9 k-mesh, 16×16×16 k-mesh for the density of states): 32 to 73 s each on 4 vCPUs.", "Of these, the runs added for the analysis of the shells (methods run: r²SCAN) used 2.1 vCPU-minutes.", "Of these, the runs added for the analysis of the Fermi level (methods run: r²SCAN) used 4.9 vCPU-minutes.", "A calculation may also rest on runs that weren't added for it."]}}